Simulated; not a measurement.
{"formula": "Al8SbAs7", "space_group": "F-43m", "property": "a dopant's or impurity's charge states, levels and formation energy", "of": {"defect": "Au on Al's site", "site": ["Al", "16e", 0.13, 0.13, 0.13]}, "series": ["Guests on Al's site in Al8SbAs7 (F-43m)", "Au on Al's site in different crystals"], "results": {"r²SCAN": {"method": {"name": "r²SCAN supercell at one k-point, searched from several starting structures in PBEsol, corrected for its size, and set against HSE06's band edges, with the energies of the states that are stable or nearly so from a larger supercell of 128 atoms at four k-points", "program": "VASP 6.6.1 for the supercells and the alignment of the band edges, and our DFT code for the host's permittivities, gap in HSE06 and competing phases, with our own scripts for the search, the relaxations and the size correction", "known_error": "As it's run here, against 33 measured levels of 4d and 5d metals on a site (21 in Si or Ge), this method was 0.18 eV off on average, or 14% of the gap (35% at worst), and mostly too high, where guessing mid-gap is 26% off. Any that it didn't find in the gap (5) count as at its edge. That passed our mark. The tests of the method as it's run here weren't blind: the calculation, and our rules for which values count, were refined after results on those cases had been seen, though nothing was fitted to them. Formation energies were checked only for 8 interstitial 3d metals in Si, and were 0.43 eV (16%) from measured ones on average, and mostly too low.", "formation_energies": "They are VASP's, all raised by 0.05 eV, which is our DFT code's difference from it on single points at a charge of −1, each with its own elements. That is because VASP's PAW files here are lighter."}, "values": {"host_band_gap_in_HSE06_eV": 1.65, "stable_charges": [0, -1, -2], "further_charges_may_be_stable": true, "transition_levels": [{"charges": "0/-1", "above_valence_band_eV": 0.69, "below_conduction_band_eV": 0.96}, {"charges": "-1/-2", "above_valence_band_eV": 1.55, "below_conduction_band_eV": 0.1}], "formation_energy_with_fermi_level_at_valence_band_top_eV": {"0": 2.38, "-1": 3.07, "-2": 4.62}, "formation_energy_with_fermi_level_in_mid_gap_eV": 2.24, "growth_for_these_energies": {"favours_the_defect": "most", "chemical_potentials_from_elements_at_0_K_eV": {"Au": -0.37, "Al": -0.54}, "in_equilibrium_with": ["the phases into which the crystal would decompose, in its place", "elemental Sb", "solid AlSb from the Materials Project", "solid AuAl₂ from the Materials Project"]}, "unpaired_electrons": {"0": 2, "-1": 1, "-2": 0}, "capture_of_a_carrier": {"check_of_the_relaxation_energy": {"method": "r²SCAN in VASP, on its own structures, corrected for each cell's size", "in_the_first_supercell_at_one_k_point_eV": 0.13, "in_128_atoms_with_four_k_points_eV": 0.15}, "charge_before": 0, "captures": "electron", "zero_phonon_line_eV": 0.96, "relaxation_energy_eV": 0.13, "mean_phonon_energy_meV": 33, "huang_rhys_factor": 3.8, "classical_barrier_to_nonradiative_capture_eV": 1.38, "emission_peak_if_radiative_eV": 0.83, "emission_width_at_300_K_eV": 0.2}}, "bader_charges": {"method": "Bader's partition of r²SCAN's density in our DFT code, on VASP's structures and spins, in units of e. They are usually much smaller than formal charges.", "by_the_cell's_charge": {"0": {"guest": -0.31, "atom_that_it_replaces": 2.07, "nearest_neighbours": [{"element": "Sb", "count": 1, "mean_charge": -1.29, "in_the_perfect_crystal": -1.97}, {"element": "As", "count": 3, "mean_charge": -1.58, "in_the_perfect_crystal": -2.09}]}, "−1": {"guest": -0.35, "atom_that_it_replaces": 2.07, "nearest_neighbours": [{"element": "Sb", "count": 1, "mean_charge": -1.34, "in_the_perfect_crystal": -1.97}, {"element": "As", "count": 3, "mean_charge": -1.7, "in_the_perfect_crystal": -2.09}]}, "−2": {"guest": -0.38, "atom_that_it_replaces": 2.07, "nearest_neighbours": [{"element": "Sb", "count": 1, "mean_charge": -1.64, "in_the_perfect_crystal": -1.97}, {"element": "As", "count": 3, "mean_charge": -1.76, "in_the_perfect_crystal": -2.09}]}}}, "second_code": {"method": "Our DFT code repeated the stable states in r²SCAN as single points on VASP's structures and spins, with its own PAW files and its own energies of the elements. It then searched each for a lower electronic state, with the spin free and the atoms held. The structures, the band edges, any change in a larger supercell and any hydrogen-like estimate are taken from the first calculation, so those aren't checked.", "levels_above_valence_band": {"(0/−1)": {"VASP_eV": 0.69, "dft_eV": 0.7, "difference_as_percent_of_the_gap": 0.2}, "(−1/−2)": {"VASP_eV": 1.55, "dft_eV": 1.55, "difference_as_percent_of_the_gap": -0.2}}, "formation_energy_from_the_elements_in_mid_gap": {"VASP_eV": 2.37, "dft_eV": 2.42, "difference_as_percent": 2.1}, "search_by_charge": {"0": "It found no state more than 0.05 eV lower.", "−1": "It found no state more than 0.05 eV lower.", "−2": "It found no state more than 0.05 eV lower."}}, "g0w0": {"method": "Our DFT code ran G₀W₀ from r²SCAN, without spin–orbit coupling, on the host's own cell, with a k-mesh of 2×2×2, and on the defect's closed shells, with the supercell's 64 sites and one k-point. A closed shell's quasiparticle gives the level with the atoms held, and our own code corrects that for the cell's size, taking its charge as a point. VASP's energy of the relaxation that follows is added where an electron leaves, and subtracted where one arrives. A level that takes several electrons at once is the mean of its steps. These levels weren't converged in the cell's size or checked against measurements, and a d or f level can depend strongly on the functional from which G₀W₀ starts.", "host's_gap_eV": 1.96, "levels": {"(−1/−2)": {"r²SCAN's_level_as_percent_of_HSE06's_gap": 94, "G₀W₀'s_level_above_its_valence_band_eV": 1.63, "as_percent_of_its_gap": 83, "steps": [{"from_charge": -2, "to_charge": -1, "G₀W₀'s_level_with_the_atoms_held_eV": 1.45, "r²SCAN's_relaxation_energy_eV": 0.2, "change_in_a_larger_supercell_eV": -0.02}]}}}}, "HSE06": {"method": {"name": "HSE06 supercell at one k-point, with the atoms relaxed from where r²SCAN left them after a search in PBEsol, and corrected for its size, with r²SCAN's changes of energy in a larger supercell of 128 atoms at four k-points", "program": "Our DFT code, after the semilocal runs in VASP 6.6.1, with our own scripts for the search, the relaxations and the size correction", "known_error": "As it's run here, against 33 measured levels of 4d and 5d metals on a site (21 in Si or Ge), this method was 0.12 eV off on average, or 10% of the gap (32% at worst), and mostly too high, where guessing mid-gap is 26% off. Any that it didn't find in the gap (6) count as at its edge. That passed our mark. The tests of the method as it's run here weren't blind: the calculation, and our rules for which values count, were refined after results on those cases had been seen, though nothing was fitted to them."}, "values": {"host_band_gap_eV": 1.66, "stable_charges": [1, 0, -1, -2], "transition_levels": [{"charges": "+1/0", "above_valence_band_eV": 0.21, "below_conduction_band_eV": 1.45}, {"charges": "0/-1", "above_valence_band_eV": 0.57, "below_conduction_band_eV": 1.1}, {"charges": "-1/-2", "above_valence_band_eV": 1.43, "below_conduction_band_eV": 0.23}], "capture_of_a_carrier": {"check_of_the_relaxation_energy": {"method": "r²SCAN in VASP, on its own structures, corrected for each cell's size", "in_the_first_supercell_at_one_k_point_eV": 0.13, "in_128_atoms_with_four_k_points_eV": 0.15}, "charge_before": 0, "captures": "electron", "zero_phonon_line_eV": 1.1, "relaxation_energy_eV": 0.13, "mean_phonon_energy_meV": 34, "huang_rhys_factor": 3.9, "classical_barrier_to_nonradiative_capture_eV": 1.79, "emission_peak_if_radiative_eV": 0.97, "emission_width_at_300_K_eV": 0.21}}}, "DD-RSH-CAM": {"method": {"name": "DD-RSH-CAM supercell at one k-point, with the atoms relaxed from where r²SCAN left them after a search in PBEsol, and corrected for its size, with r²SCAN's changes of energy in a larger supercell of 128 atoms at four k-points", "program": "Our DFT code, after the semilocal runs in VASP 6.6.1, with our own scripts for the search, the relaxations and the size correction", "known_error": "As it's run here, against 31 measured levels of 4d and 5d metals on a site (21 in Si or Ge), this method was 0.17 eV off on average, or 13% of the gap (32% at worst), and mostly too high, where guessing mid-gap is 25% off. Any that it didn't find in the gap (6) count as at its edge. That passed our mark. It gave no value for 2 more. The tests of the method as it's run here weren't blind: the calculation, and our rules for which values count, were refined after results on those cases had been seen, though nothing was fitted to them."}, "values": {"host_band_gap_eV": 1.78, "stable_charges": null, "transition_levels": [{"charges": "+1/0", "above_valence_band_eV": null, "below_conduction_band_eV": null}, {"charges": "0/-1", "above_valence_band_eV": 0.64, "below_conduction_band_eV": 1.15}, {"charges": "-1/-2", "above_valence_band_eV": 1.5, "below_conduction_band_eV": 0.29}], "capture_of_a_carrier": {"check_of_the_relaxation_energy": {"method": "r²SCAN in VASP, on its own structures, corrected for each cell's size", "in_the_first_supercell_at_one_k_point_eV": 0.13, "in_128_atoms_with_four_k_points_eV": 0.15}, "charge_before": 0, "captures": "electron", "zero_phonon_line_eV": 1.15, "relaxation_energy_eV": 0.13, "mean_phonon_energy_meV": 34, "huang_rhys_factor": 3.8, "classical_barrier_to_nonradiative_capture_eV": 2.04, "emission_peak_if_radiative_eV": 1.02, "emission_width_at_300_K_eV": 0.2}}}}, "agreement": "The functionals r²SCAN and HSE06 agree that this defect can turn negative (an acceptor level), but not on whether it can also turn positive (a donor level): in r²SCAN it is stable at a charge of 0, −1 and −2; in HSE06 at +1, 0, −1 and −2. A level counts here however deep it is, and needn't dope the crystal. In r²SCAN a state at a disputed charge isn't counted, so that difference may not be real. Further charges may be stable in r²SCAN. The defect has no settled list of charges in DD-RSH-CAM. Of the levels that can be compared, (−1/−2) differs most: r²SCAN, HSE06 and DD-RSH-CAM put it 94%, 86% and 84% of the way up their gaps, and differ by 10% of the gap. Levels that aren't settled in DD-RSH-CAM are left out of this comparison, and may differ more. These results aren't independent: the hybrids start from r²SCAN's structures and spins, or from each other's, and try no other charge, and r²SCAN takes HSE06's band edges.", "formation_energy_from_the_elements_in_mid_gap": {"about": "The guest comes from its element at 0 K, and any atom that it replaces returns to its own, so no compound limits their chemical potentials. The Fermi level is in the middle of HSE06's gap, and each method has its own lowest charge there. The elements have r²SCAN's structures and magnetic orders in each method, but for weak moments and moves worth under 0.05 eV, and any change that r²SCAN found in a larger supercell is added in each. Unless it's noted otherwise, the r²SCAN and rev-vdW-DF2 values are VASP's, shifted by our DFT code's difference from it on single points in r²SCAN. The HSE06 value comes from the same code and supercells as its levels, with no dispersion forces. The rev-vdW-DF2 value comes from single points in VASP on r²SCAN's structures and spins, at each charge within 0.5 eV of the lowest in r²SCAN. HSE06's and rev-vdW-DF2's formation energies haven't been checked against measurements.", "r²SCAN": {"program": "VASP, shifted towards our DFT code", "charge": -1, "energy_eV": 2.42}, "HSE06": {"program": "our DFT code", "charge": -1, "energy_eV": 2.4, "by_charge_with_fermi_level_at_valence_band_top_eV": {"+1": 2.46, "0": 2.67, "−1": 3.23, "−2": 4.67}}, "rev-vdW-DF2": {"program": "VASP, shifted towards our DFT code", "charge": -1, "energy_eV": 2.3}, "agreement": {"on_the_sign": "they agree", "spread_eV": 0.12, "spread_as_percent_of_the_mean_size": 5}}, "explaining_quantities": {"about": "These are for the first supercell, and the charges that came out stable, except those whose energy is only an estimate. Each functional relaxes from the last one's structure, and stops once it's predicted to gain under 8 meV more (16 in r²SCAN, after its first step), so distances may be a few hundredths of an Å off its own minimum, or still the last one's. One k-point can split bonds that should be equal, by as much as 6% for a soft centre in a narrow gap, and so a splitting of that size doesn't show a real distortion. A guest's move off its site may be false too. Orbitals are Kohn–Sham ones at the supercell's one k-point, which misses the band edges, and count from that functional's own valence-band top with no correction for the cell's charge, so they aren't transition levels. The nearest atoms needn't all be bonded.", "host_band_edges_on_r²SCAN's_structure_with_the_mean_potentials_aligned": {"r²SCAN": {"valence_band_top_eV": 0.0, "conduction_band_bottom_eV": 1.37}, "HSE06": {"valence_band_top_eV": -0.25, "conduction_band_bottom_eV": 1.4}}, "host_static_permittivity_in_r²SCAN_principal_values": [10.5, 10.5, 10.5], "r²SCAN": {"moments_and_shares": "within VASP's atomic spheres", "nearest_atoms_of_the_replaced_atom_Å": {"As": [2.46, 2.46, 2.46], "Sb": [2.59]}, "by_charge": {"0": {"nearest_atoms_Å": {"As": [2.49, 2.55, 2.55], "Sb": [2.7]}, "guest_off_its_site_Å": 0.19, "largest_move_of_a_host_atom_Å": 0.17, "the_cell's_moment_μB": 2, "moment_on_the_guest_μB": 0.25, "highest_filled_orbital": {"eV": 0.33, "percent_on_the_guest": 23}, "lowest_empty_orbital": {"eV": 0.48, "percent_on_the_guest": 25}}, "-1": {"nearest_atoms_Å": {"As": [2.52, 2.52, 2.52], "Sb": [2.71]}, "guest_off_its_site_Å": 0.19, "largest_move_of_a_host_atom_Å": 0.13, "the_cell's_moment_μB": 1, "moment_on_the_guest_μB": 0.14, "highest_filled_orbital": {"eV": 0.5, "percent_on_the_guest": 26}, "lowest_empty_orbital": {"eV": 0.98, "percent_on_the_guest": 29}}, "-2": {"nearest_atoms_Å": {"As": [2.5, 2.53, 2.53], "Sb": [2.81]}, "guest_off_its_site_Å": 0.45, "largest_move_of_a_host_atom_Å": 0.23, "the_cell's_moment_μB": 0, "highest_filled_orbital": {"eV": 0.87, "percent_on_the_guest": 27}, "lowest_empty_orbital": {"eV": 1.95, "percent_on_the_guest": 6}}}}, "HSE06": {"moments_and_shares": "Hirshfeld's and Voronoi's, in our DFT code", "nearest_atoms_of_the_replaced_atom_Å": {"As": [2.46, 2.46, 2.46], "Sb": [2.58]}, "by_charge": {"+1": {"nearest_atoms_Å": {"As": [2.48, 2.54, 2.54], "Sb": [2.68]}, "guest_off_its_site_Å": 0.17, "largest_move_of_a_host_atom_Å": 0.15, "the_cell's_moment_μB": 1, "moment_on_the_guest_μB": 0.14, "highest_filled_orbital": {"eV": 0.01, "percent_on_the_guest": 8}, "lowest_empty_orbital": {"eV": 0.57, "percent_on_the_guest": 14}}, "0": {"nearest_atoms_Å": {"As": [2.48, 2.55, 2.55], "Sb": [2.69]}, "guest_off_its_site_Å": 0.2, "largest_move_of_a_host_atom_Å": 0.17, "the_cell's_moment_μB": 2, "moment_on_the_guest_μB": 0.34, "highest_filled_orbital": {"eV": 0.31, "percent_on_the_guest": 14}, "lowest_empty_orbital": {"eV": 0.75, "percent_on_the_guest": 16}}, "-1": {"nearest_atoms_Å": {"As": [2.51, 2.51, 2.51], "Sb": [2.69]}, "guest_off_its_site_Å": 0.2, "largest_move_of_a_host_atom_Å": 0.13, "the_cell's_moment_μB": 1, "moment_on_the_guest_μB": 0.19, "highest_filled_orbital": {"eV": 0.49, "percent_on_the_guest": 16}, "lowest_empty_orbital": {"eV": 1.28, "percent_on_the_guest": 19}}, "-2": {"nearest_atoms_Å": {"As": [2.49, 2.52, 2.52], "Sb": [2.75]}, "guest_off_its_site_Å": 0.39, "largest_move_of_a_host_atom_Å": 0.21, "the_cell's_moment_μB": 0, "highest_filled_orbital": {"eV": 0.86, "percent_on_the_guest": 17}, "lowest_empty_orbital": {"eV": 2.25, "percent_on_the_guest": 2}}}}, "DD-RSH-CAM": {"moments_and_shares": "Hirshfeld's and Voronoi's, in our DFT code", "nearest_atoms_of_the_replaced_atom_Å": {"As": [2.46, 2.46, 2.46], "Sb": [2.58]}, "by_charge": {"+1": {"is_settled": false, "nearest_atoms_Å": {"As": [2.49, 2.55, 2.55], "Sb": [2.68]}, "guest_off_its_site_Å": 0.17, "largest_move_of_a_host_atom_Å": 0.15, "the_cell's_moment_μB": 1, "moment_on_the_guest_μB": 0.13, "highest_filled_orbital": {"eV": -0.01, "percent_on_the_guest": 7}, "lowest_empty_orbital": {"eV": 0.74, "percent_on_the_guest": 13}}, "0": {"is_settled": false, "nearest_atoms_Å": {"As": [2.49, 2.55, 2.55], "Sb": [2.69]}, "guest_off_its_site_Å": 0.2, "largest_move_of_a_host_atom_Å": 0.17, "the_cell's_moment_μB": 2, "moment_on_the_guest_μB": 0.32, "highest_filled_orbital": {"eV": 0.29, "percent_on_the_guest": 13}, "lowest_empty_orbital": {"eV": 0.91, "percent_on_the_guest": 15}}, "-1": {"is_settled": false, "nearest_atoms_Å": {"As": [2.51, 2.52, 2.52], "Sb": [2.7]}, "guest_off_its_site_Å": 0.19, "largest_move_of_a_host_atom_Å": 0.13, "the_cell's_moment_μB": 1, "moment_on_the_guest_μB": 0.18, "highest_filled_orbital": {"eV": 0.46, "percent_on_the_guest": 14}, "lowest_empty_orbital": {"eV": 1.43, "percent_on_the_guest": 17}}, "-2": {"is_settled": false, "nearest_atoms_Å": {"As": [2.49, 2.52, 2.52], "Sb": [2.75]}, "guest_off_its_site_Å": 0.41, "largest_move_of_a_host_atom_Å": 0.23, "the_cell's_moment_μB": 0, "highest_filled_orbital": {"eV": 0.83, "percent_on_the_guest": 15}, "lowest_empty_orbital": {"eV": 2.35, "percent_on_the_guest": 1}}}}}, "structure": {"host": {"relaxed_in": "r²SCAN", "relaxed_by": "our DFT code", "cell": {"a": 11.485}, "sites": [["Al", "16e", 0.13, 0.13, 0.13], ["Al", "16e", 0.6246, 0.6246, 0.6246], ["Sb", "4a", 0, 0, 0], ["As", "4b", 0.5, 0.5, 0.5], ["As", "24g", 0.5005, 0.25, 0.25]], "starting_structure": "an ordered model of a disordered alloy, made by putting other elements into a structure from the Materials Project or the Crystallography Open Database and relaxing it with the learned potential PET-OMat"}, "defect_in_r²SCAN": {"supercell_vectors_Å": [[0.0, 11.485, 0.0], [-11.485, 0.0, 0.0], [0.0, 0.0, 11.485]], "the_16_nearest_atoms_from_the_guest_by_charge_Å": {"0": [["As", 1.32, 1.32, -1.65], ["As", 1.24, -1.71, 1.43], ["As", -1.71, 1.24, 1.43], ["Sb", -1.6, -1.6, -1.48], ["Al", 2.62, 2.62, -0.07], ["Al", -0.13, 2.6, 2.72], ["Al", 2.6, -0.13, 2.72], ["Al", -0.18, 2.71, -2.98], ["Al", 2.71, -0.18, -2.98], ["Al", 2.67, -3.06, -0.09], ["Al", -3.06, 2.67, -0.09], ["Al", -0.21, -3.1, 2.83], ["Al", -3.1, -0.21, 2.83], ["Al", -0.1, -3.1, -3.0], ["Al", -3.1, -0.1, -3.0], ["Al", -3.11, -3.11, -0.01]], "-1": [["As", 1.3, 1.3, -1.72], ["As", 1.29, -1.74, 1.29], ["As", -1.74, 1.29, 1.29], ["Sb", -1.57, -1.57, -1.55], ["Al", -0.16, 2.61, 2.61], ["Al", 2.61, -0.16, 2.61], ["Al", 2.61, 2.61, -0.16], ["Al", -0.16, 2.71, -3.05], ["Al", 2.71, -0.16, -3.05], ["Al", -0.16, -3.07, 2.71], ["Al", -3.07, -0.16, 2.71], ["Al", -3.07, 2.72, -0.15], ["Al", 2.72, -3.07, -0.15], ["Al", -0.09, -3.07, -3.06], ["Al", -3.07, -0.09, -3.06], ["Al", -3.08, -3.08, -0.1]], "-2": [["As", 1.18, 1.17, -1.88], ["As", -1.87, 1.18, 1.22], ["As", 1.18, -1.87, 1.22], ["Sb", -1.63, -1.64, -1.59], ["Al", 2.42, 2.41, -0.25], ["Al", -0.31, 2.46, 2.52], ["Al", 2.47, -0.32, 2.52], ["Al", -0.33, 2.54, -3.18], ["Al", 2.55, -0.33, -3.18], ["Al", -3.21, 2.54, -0.26], ["Al", 2.55, -3.22, -0.26], ["Al", -3.21, -0.32, 2.58], ["Al", -0.31, -3.21, 2.58], ["As", 1.09, 3.96, 1.15], ["As", 3.96, 1.08, 1.15], ["As", 1.1, 1.09, 4.01]]}}}, "notes": {"on all the methods": ["Charges from +2 to −2 were calculated, in a supercell of 64 atoms whose images lie 11.5 Å apart. There, at one mean-value k-point, away from Γ, VASP relaxed 69 defect structures with PBEsol, and then, with r²SCAN, the best at each charge that the defect held. A relaxation stops, often at its first step in the second functional, once it is predicted to gain under 4 meV more in the first or 8 meV in the second (16 after its first step), and that gain is counted. One that runs out of steps may have up to 50 meV left. The size correction (after Kumagai and Oba) uses a static permittivity of 10.5. Of the structures in PBEsol, 28 began from random distortions on the reported site, at charges of +2, +1, 0, −1 and −2. Where PBEsol left other forms near the best there, the lowest few were relaxed in r²SCAN too. Last, two in PBEsol began from the best structure of a nearby charge. That stage found no clearly lower state that is counted. Since the first supercell's size can decide between close structures, one more of them, at a charge of +2, was relaxed in r²SCAN in a larger one too. No clearly lower state came of that. Each of two sites of Al had its own search through the charges. The numbers here are for the site Al1, on which the defect costs least in r²SCAN, to within 0.1 eV, in mid-gap.", "The levels on the other site are only for information, and are from r²SCAN's energies in the first supercell, counted from HSE06's valence-band top. On Al2 it costs 0.33 eV more in mid-gap, and has (0/−1) at 0.68 eV; (−1/−2) at 1.07 eV.", "An electron that might trap itself beside it wasn't sought.", "Only the nearest neighbours are listed, so longer bonds may be left out.", "An element's sites are numbered in the order in which the structure lists them.", "Every value leaves out spin–orbit coupling, which in r²SCAN narrows the host's gap by 0.13 eV (9%). It is strong in the 5d shell of Au, so any level or spin that involves that shell is less sure.", "The host was relaxed with its symmetry kept. On a coarser k-mesh that both codes took, VASP's gap with the supercell's PAW files differs from our DFT code's in HSE06 by +0.020 eV (+1.2%), and in DD-RSH-CAM by +0.085 eV (+4.8%). The conduction-band bottom is set by our DFT code's gap, so depths below it from VASP's cells would change by as much against VASP's own.", "DD-RSH-CAM's share of exact exchange comes from the electronic permittivity in r²SCAN, and wasn't made self-consistent. Fitted to the screening in the random-phase approximation on r²SCAN's bands, its inverse range is 1.18 Å⁻¹.", "The search can still miss a lower structure. In 91 settled defects of a random sample, twelve further random starting structures at each charge that they held lowered the least energy at some Fermi level by over 0.1 eV in 11, in r²SCAN's first supercell. The median of those falls was 0.4 eV (17% of the gap), and the largest 1.9 eV. Counting unstable charges too, 27 of 424 states fell by over 0.1 eV. This record's values include no such further random structures.", "To scale any error here, 0.1 eV is 6% of this crystal's gap in HSE06. The tests and other runs of ours that the methods' notes cite mostly used earlier builds of the programs."], "on r²SCAN": ["Aligned by the mean electrostatic potential, HSE06's valence-band top lies 0.25 eV below r²SCAN's, and its conduction-band bottom 0.03 eV above r²SCAN's, whose gap is 1.37 eV with the supercell's settings. Unless it is said below, a deep level stays put while those edges move, so its depth changes by that edge's shift.", "With r²SCAN, VASP also relaxed the states that are stable or nearly so in a larger supercell, of 128 atoms whose images lie 16.2 Å apart, and corrected them likewise. That changed their energies by +0.39 eV at +2, +0.37 eV at +1, +0.21 eV at 0, +0.11 eV at −1 and +0.09 eV at −2. In that cell they and the perfect crystal were last relaxed with four k-points in place of one, which by itself changed their energies by up to 0.07 eV, except that a state with a trapped or a widely spread carrier kept one, and takes that change from a state without it. The results include those changes, while the structures and the relaxation that follows a capture are the first cell's. Any other charge takes the change of the nearest one that was repeated. Counting from the valence-band top, the first cell alone gave (+1/0) at 0.26 eV; (0/−1) at 0.80 eV; (−1/−2) at 1.57 eV. A still larger cell might move (0/−1) and the formation energy by up to as much again, either way.", "No positive state was found to be stable in the gap (though the crossing (+2/0) lies only 0.07 eV inside the valence band).", "At a charge of 0, with two unpaired electrons and 67% of the atoms' spin on one Au, one Sb and two As, it has 3 As at 2.49 to 2.55 Å and 1 Sb at 2.70 Å, where Al had 3 As at 2.46 Å and 1 Sb at 2.59 Å. At a charge of −1, with one unpaired electron and 59% of the atoms' spin on one Sb and one Au, it has 3 As at 2.52 Å and 1 Sb at 2.71 Å, where Al had 3 As at 2.46 Å and 1 Sb at 2.59 Å. At a charge of −2, it has 3 As at 2.52 Å and 1 Sb at 2.81 Å, where Al had 3 As at 2.46 Å and 1 Sb at 2.59 Å, and lies 0.5 Å off the site.", "These energies put the crystal 20 meV per atom above its competing phases of other formulas, which is within the functional's error, so it is taken as level with them, which narrows the chemical potentials' range or fixes them.", "At a charge of 0 the defect can capture an electron from the conduction-band bottom, which frees 0.96 eV. The atoms then move, by 2.0 amu^½ Å in mass-weighted distance, and give 0.13 eV to phonons, so the emission peaks at 0.83 eV. Of that relaxation, 0.03 eV is the correction for the cell's size, mostly for the ions' polarisation beyond it. The motion and its forces are only those within the cell. By the forces that set off that motion, the phonons' mean energy is 33 meV, and so the Huang–Rhys factor is 3.8. That makes the band 0.15 eV wide at half its height in the cold, and 0.20 eV at 300 K. The two states' parabolas cross 1.4 eV up, which is the classical barrier to capture without light. Any error in HSE06's gap passes into these energies. Stiff modes rule the phonons' mean energy, so the Huang–Rhys factor is a lower bound. This isn't the light of a transition within Au's own d or f shells, which wasn't calculated. In our tests of an earlier version of this method in GaN, emission peaks were 0.15 to 0.9 eV too low, or 4 to 26% of its gap.", "Where Au has a partly filled d or f shell, its levels are less sure, since r²SCAN misplaces such a shell. That near the conduction-band bottom, and at so high a charge, (−1/−2) may not lie in the gap at all, given the error of the correction for the cell's size.", "These further numbers aren't settled. A state at a charge of +1 isn't counted, since a carrier is too loosely held for this method to be trusted on its energy. If it is counted, then by r²SCAN's own states, at +2, +1, 0, −1 and −2, (+1/0) lies 0.09 eV above the valence-band top. A carrier in a wide orbital is counted from its band edge there, and moves with it from r²SCAN to HSE06. The energy of so spread a hole depends on the cell. At its one k-point, the perfect crystal's highest filled level lies 0.14 eV below the valence-band top.", "These numbers aren't settled, and are only for information. With the Fermi level at the valence-band top, the formation energy came out at 2.51 eV at a charge of +2.", "The chemical potentials rest on energies at 0 K in r²SCAN, by our DFT code, of the elements, the host and any competing phases, each relaxed within its symmetry and searched for lower magnetic states in small cells. Those phases were picked from lists of known and predicted crystals by earlier calculations and learned potentials' estimates, so one may have been missed. Unmeasured cells that seem to be only the host with a little of the guest weren't counted."], "on HSE06": ["Our DFT code then relaxed the perfect cell and five of the defect's structures in HSE06, on the same lattice. The perfect cell's atoms moved by up to 0.01 Å, which gained 0.00 eV, and the defect's structures were given the same moves beforehand. The valence-band top and the gap of 1.66 eV are HSE06's by our DFT code for the crystal's own cell, whose atoms were relaxed likewise, but on a k-mesh and with its symmetry kept. That widened the gap by 0.01 eV.", "At each structure's end our DFT code searched for a lower electronic state, with the net spin free. The atoms were held in that search, so it can miss a state that is lower only once they have moved. For the states that count it found none more than 0.03 eV lower.", "With r²SCAN, VASP also relaxed the states that are stable or nearly so in a larger supercell, of 128 atoms whose images lie 16.2 Å apart, and corrected them likewise. That changed their energies by +0.39 eV at +2, +0.37 eV at +1, +0.21 eV at 0, +0.11 eV at −1 and +0.09 eV at −2. In that cell they and the perfect crystal were last relaxed with four k-points in place of one, which by itself changed their energies by up to 0.07 eV, except that a state with a trapped or a widely spread carrier kept one, and takes that change from a state without it. HSE06 wasn't run in that cell, and its energies at those charges are given the same changes. A still larger cell might move a level by up to as much again, either way. Any other charge takes the change of the nearest one that was repeated.", "As the Fermi level rises through the gap, the defect's charge goes from +1 to 0, then −1, then −2. (+1/0) lies 0.21 eV above the valence-band top and 1.45 eV below the conduction-band bottom. (0/−1) lies 0.57 eV above the valence-band top and 1.10 eV below the conduction-band bottom. (−1/−2) lies 1.43 eV above the valence-band top and 0.23 eV below the conduction-band bottom.", "Counting from the valence-band top, the study from r²SCAN's energies, in HSE06's gap of 1.65 eV on r²SCAN's structure, has (0/−1) at 0.69 eV; (−1/−2) at 1.55 eV.", "At a charge of 0, with two unpaired electrons and 61% of the atoms' spin on one Sb, one Au and two As, it has 3 As at 2.48 to 2.55 Å and 1 Sb at 2.69 Å, where Al had 3 As at 2.46 Å and 1 Sb at 2.58 Å. At a charge of +1, with one unpaired electron and 53% of the atoms' spin on two As and one Au, it has 3 As at 2.48 to 2.54 Å and 1 Sb at 2.68 Å, where Al had 3 As at 2.46 Å and 1 Sb at 2.58 Å. At a charge of −1, with one unpaired electron and 50% of the atoms' spin on one Sb and one Au, it has 3 As at 2.51 Å and 1 Sb at 2.69 Å, where Al had 3 As at 2.46 Å and 1 Sb at 2.58 Å. At a charge of −2, it has 3 As at 2.49 to 2.52 Å and 1 Sb at 2.75 Å, where Al had 3 As at 2.46 Å and 1 Sb at 2.58 Å, and lies 0.4 Å off the site.", "The defect's own relaxation in HSE06 gained 0.02 eV at +2, 0.02 eV at +1, 0.01 eV at 0, 0.01 eV at −1 and 0.02 eV at −2.", "At a charge of 0 the defect can capture an electron from the conduction-band bottom, which frees 1.10 eV. The atoms then move, by 2.2 amu^½ Å in mass-weighted distance, and give 0.13 eV to phonons, so the emission peaks at 0.97 eV. Of that relaxation, 0.02 eV is the correction for the cell's size, mostly for the ions' polarisation beyond it. The motion and its forces are only those within the cell. By the forces that set off that motion, the phonons' mean energy is 34 meV, and so the Huang–Rhys factor is 3.9. That makes the band 0.16 eV wide at half its height in the cold, and 0.21 eV at 300 K. The two states' parabolas cross 1.8 eV up, which is the classical barrier to capture without light. Any error in HSE06's gap passes into these energies. Stiff modes rule the phonons' mean energy, so the Huang–Rhys factor is a lower bound. This isn't the light of a transition within Au's own d or f shells, which wasn't calculated. This hybrid's light, as it's calculated here, wasn't checked against measurement.", "Where Au has a partly filled d or f shell, its levels are less sure, since its starting structures and spins come from semilocal functionals, and a hybrid too can misplace such a shell. That near the conduction-band bottom, and at so high a charge, (−1/−2) may not lie in the gap at all, given the error of the correction for the cell's size.", "The search can miss holes that are trapped on separate anions, and the hybrid was given a further start for them only where its notes say so, on one choice of atoms. So a state with several holes may lie lower than any here, by some tenths of an eV or more, which would move or add levels on the valence band's side."], "on DD-RSH-CAM": ["Our DFT code then relaxed the perfect cell and five of the defect's structures in DD-RSH-CAM, on the same lattice. The perfect cell's atoms moved by up to 0.01 Å, which gained 0.00 eV, and the defect's structures were given the same moves beforehand. The valence-band top and the gap of 1.78 eV are DD-RSH-CAM's by our DFT code for the crystal's own cell, whose atoms were relaxed likewise, but on a k-mesh and with its symmetry kept. That hardly changed the gap. DD-RSH-CAM's share of exact exchange falls from 100% at short range to 12% at long range, which is the inverse of the crystal's electronic permittivity, and is half way between at 0.4 Å.", "A carrier is widely spread in the hybrid. In so small a cell such a hole's exchange with itself and the size correction tend to make its level too deep, and it may really be shallow. The levels beside a charge of +1 aren't settled.", "At each structure's end our DFT code searched for a lower electronic state, with the net spin free. The atoms were held in that search, so it can miss a state that is lower only once they have moved. For the states that count it found none more than 0.03 eV lower.", "With r²SCAN, VASP also relaxed the states that are stable or nearly so in a larger supercell, of 128 atoms whose images lie 16.2 Å apart, and corrected them likewise. That changed their energies by +0.39 eV at +2, +0.37 eV at +1, +0.21 eV at 0, +0.11 eV at −1 and +0.09 eV at −2. In that cell they and the perfect crystal were last relaxed with four k-points in place of one, which by itself changed their energies by up to 0.07 eV, except that a state with a trapped or a widely spread carrier kept one, and takes that change from a state without it. DD-RSH-CAM wasn't run in that cell, and its energies at those charges are given the same changes. A still larger cell might move a level by up to as much again, either way. Any other charge takes the change of the nearest one that was repeated.", "As the Fermi level rises through the gap, the defect's charge seems to go from +1 to 0, then −1, then −2. (+1/0) isn't settled, and came out 0.28 eV above the valence-band top and 1.50 eV below the conduction-band bottom. (0/−1) lies 0.64 eV above the valence-band top and 1.15 eV below the conduction-band bottom. (−1/−2) lies 1.50 eV above the valence-band top and 0.29 eV below the conduction-band bottom.", "Counting from the valence-band top, the study from r²SCAN's energies, in HSE06's gap of 1.7 eV, has (0/−1) at 0.69 eV; (−1/−2) at 1.55 eV. That puts (0/−1) 0.96 eV and (−1/−2) 0.10 eV below HSE06's conduction-band bottom.", "At a charge of 0, with two unpaired electrons and 60% of the atoms' spin on one Sb, one Au and two As, it has 3 As at 2.49 to 2.55 Å and 1 Sb at 2.69 Å, where Al had 3 As at 2.46 Å and 1 Sb at 2.58 Å. At a charge of +1, with one unpaired electron and 52% of the atoms' spin on two As and one Au, it has 3 As at 2.49 to 2.55 Å and 1 Sb at 2.68 Å, where Al had 3 As at 2.46 Å and 1 Sb at 2.58 Å. At a charge of −1, with one unpaired electron and 50% of the atoms' spin on one Sb and one Au, it has 3 As at 2.52 Å and 1 Sb at 2.70 Å, where Al had 3 As at 2.46 Å and 1 Sb at 2.58 Å. At a charge of −2, it has 3 As at 2.49 to 2.52 Å and 1 Sb at 2.75 Å, where Al had 3 As at 2.46 Å and 1 Sb at 2.58 Å, and lies 0.4 Å off the site.", "The defect's own relaxation in DD-RSH-CAM gained 0.02 eV at +2, 0.02 eV at +1, 0.01 eV at 0, 0.01 eV at −1 and 0.02 eV at −2. At a charge of +1 a carrier has a wide orbital, which in so small a cell gains up to 0.19 eV too much by exchange with itself, so it may be bound that much less.", "At a charge of 0 the defect can capture an electron from the conduction-band bottom, which frees 1.15 eV. The atoms then move, by 2.1 amu^½ Å in mass-weighted distance, and give 0.13 eV to phonons, so the emission peaks at 1.02 eV. Of that relaxation, 0.02 eV is the correction for the cell's size, mostly for the ions' polarisation beyond it. The motion and its forces are only those within the cell. By the forces that set off that motion, the phonons' mean energy is 34 meV, and so the Huang–Rhys factor is 3.8. That makes the band 0.15 eV wide at half its height in the cold, and 0.20 eV at 300 K. The two states' parabolas cross 2.0 eV up, which is the classical barrier to capture without light. Any error in DD-RSH-CAM's gap passes into these energies. Stiff modes rule the phonons' mean energy, so the Huang–Rhys factor is a lower bound. This isn't the light of a transition within Au's own d or f shells, which wasn't calculated. This hybrid's light, as it's calculated here, wasn't checked against measurement.", "Where Au has a partly filled d or f shell, its levels are less sure, since its starting structures and spins come from semilocal functionals, and a hybrid too can misplace such a shell. That near the conduction-band bottom, and at so high a charge, (−1/−2) may not lie in the gap at all, given the error of the correction for the cell's size.", "The search can miss holes that are trapped on separate anions, and the hybrid was given a further start for them only where its notes say so, on one choice of atoms. So a state with several holes may lie lower than any here, by some tenths of an eV or more, which would move or add levels on the valence band's side."]}, "run_times": ["HSE06 single point, with a search for lower states, in our DFT code, 2 runs (64 atoms): 145 to 644 s each on 8 vCPUs (AMD EPYC, Intel Xeon).", "HSE06 relaxation, with a search for lower states, in our DFT code, 6 runs (64 atoms): 131 to 1,693 s each on 8 vCPUs (Intel Xeon).", "HSE06 band edges of the host in our DFT code, 2 runs (16 atoms): 30 to 36 s each on 16 vCPUs (Intel Xeon).", "HSE06 relaxation of the host's own cell in our DFT code (16 atoms): 30 s on 8 vCPUs (AMD EPYC).", "DD-RSH-CAM single point, with a search for lower states, in our DFT code, 2 runs (64 atoms): 316 to 849 s each on 8 vCPUs (Intel Xeon).", "DD-RSH-CAM relaxation, with a search for lower states, in our DFT code, 6 runs (64 atoms): 217 to 1,867 s each on 8 vCPUs (AMD EPYC, Intel Xeon).", "DD-RSH-CAM band edges of the host in our DFT code (16 atoms): 49 s on 16 vCPUs (Intel Xeon).", "DD-RSH-CAM relaxation of the host's own cell in our DFT code (16 atoms): 45 s on 8 vCPUs (AMD EPYC).", "HSE06 single point of a reference in our DFT code, 2 runs (1 atoms): 9 s each on 8 vCPUs (AMD EPYC).", "r²SCAN single point, with a search for lower states, in our DFT code, 4 runs (64 atoms): 75 to 411 s each on 8 vCPUs (Intel Xeon).", "r²SCAN single point of a reference in our DFT code, 2 runs (1 atoms): 3 s each on 8 vCPUs (AMD EPYC).", "G₀W₀ of the host in our DFT code (16 atoms): 61 s on 16 vCPUs (Intel Xeon).", "G₀W₀ of a doped supercell in our DFT code (64 atoms): 308 s on 16 vCPUs (Intel Xeon)."]}